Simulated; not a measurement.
{"formula": "Sr5P4", "space_group": "Cmce", "property": "band gap under pressure", "method": {"name": "r²SCAN+rVV10, from cells of slightly less and more volume with the shape and atoms relaxed, at 0 K", "program": "dft", "known_error": "In our tests of r²SCAN on nine mostly stiff crystals without moments, the gap's dE/d ln V was on average 1.0 eV from the measured one and its dE/dP 7 meV per GPa, though a soft crystal's error per GPa can be many times that."}, "caution": "The crystal's structure or ground state is in some doubt; see the notes after the results.", "structure": {"cell": {"a": 15.725, "b": 7.917, "c": 7.963}, "sites": [["Sr", "4a", 0, 0, 0], ["Sr", "16g", 0.147, 0.1687, 0.3364], ["P", "8d", 0.1964, 0, 0], ["P", "8f", 0, 0.103, 0.6025]], "relaxed_in": "r²SCAN+rVV10", "starting_structure": "a guess, made by putting other elements into another crystal's structure, and relaxing or resizing it with learned potentials"}, "values": {"gap_slope_with_pressure_meV_per_GPa": -43.7, "gap_slope_with_log_volume_eV": 2.07, "least_direct_gap_slope_with_log_volume_eV": 1.19, "hydrostatic_bulk_modulus_GPa": 47.4}, "ground_state": {"method": "r²SCAN+rVV10", "program": "dft", "energy_above_hull_meV_per_atom": 0, "band_gap_eV": 1.03, "magnetic_order": "none"}, "notes_on_the_results": {"notes": ["With 2% less and more volume (steps of 0.02 in ln V), and the shape and atoms relaxed, the pressure changes by +0.99 and −0.91 GPa, which is a bulk modulus of 47.4 GPa. Each 1% of volume changes a by 0.34%, b by 0.32% and c by 0.33%.", "The r²SCAN+rVV10 gap changes by −42 meV when squeezed and by +41 meV when stretched, so dE/d ln V is 2.07 eV and dE/dP is −43.7 meV per GPa.", "The least direct gap changes by −24 meV when squeezed and by +23 meV when stretched, so its dE/d ln V is 1.19 eV and its dE/dP is −25.1 meV per GPa.", "The remaining notes are on the crystal's structure and ground state.", "The crystal's relaxation began in space group Pnma with 36 atoms in the primitive cell, and ended within 0.03 Å of the higher symmetry of space group Cmce.", "At its size, the gap in r²SCAN+rVV10 is typically 20 to 40% too narrow, by our tests, and can be under half the real one."]}, "run_times": {"this_property": ["r²SCAN+rVV10 relaxation in a fixed cell, 6 runs (18 atoms, 90 k-points): from 11 s (1 step) to 34 s (4 steps) on 16 vCPUs (Intel Xeon), summing to 2.2 min.", "r²SCAN+rVV10 single point with band energies, 3 runs (18 atoms, 3×3×3 k-mesh, bands at 26 k-points): 10 to 15 s each on 16 vCPUs (Intel Xeon), summing to 36 s.", "Together these used 44 vCPU-minutes."]}}